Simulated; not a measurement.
{"formula": "Co3(AsO4)2", "space_group": "I-4", "property": "orbital make-up of the electronic states", "method": {"name": "r²SCAN+U (U = 2.3 eV on Co), with Löwdin's projections of the states", "program": "our DFT code", "known_error": "In our tests on eleven compounds of Cr to Ni, VASP's U, which acts on other orbitals than our DFT code's, gave the d states 1 to 9 points more of the valence edge, in one made the lowest empty state another band's, and moved the d states' centre up by up to 0.4 eV and the anion's p down by up to 0.6 in the five where those were compared, while another choice of orbitals often changes a share by 10 to 60% of itself."}, "notes": ["Our DFT code projects the states on free atoms' orbitals, made orthogonal by Löwdin's method, and our own script averages over energy, so counts and shares are approximate.", "A shell's centre is the mean energy of the middle 80% of its filled states, over all its element's atoms, and its marks are the means around their 10% and 90% points. Its count includes its share of the bonds, so a formally empty shell has one too.", "What a shell has below the lowest energy that is counted, as in the 2s bands of N, O and F, is left out, so its count can be short.", "Energies are from the valence-band top, and states are counted down to −12 eV, or −17 for As 4s. A shell may have gaps between its marks, so its centre is a mean and needn't be a level. Weight in a distant band can pull a mark far out, and the centre too.", "The U lowers the filled states of the shell that it acts on and raises the empty ones, so these figures depend on its size.", "The shares of the highest filled and the lowest empty state are means over any states that are degenerate with them. Those within 0.3 eV can differ, since a flatter band nearby can outweigh that state.", "The remaining notes are on the crystal's structure and ground state.", "In our tests on oxides, the gap in r²SCAN with a U missed measured ones by 0.5 eV on average, and was about as often too wide as too narrow.", "r²SCAN+U can choose the wrong magnetic order, or give one to a crystal that really has none."], "caution": "Some of these results are doubtful; see the notes after them.", "values": {"filled_shells": {"Co 3d": {"electrons_per_atom": 7.2, "centre_eV": -2.63, "lower_mark_eV": -5.5, "upper_mark_eV": -0.4}, "As 4s": {"electrons_per_atom": 0.5, "centre_eV": -9.64, "lower_mark_eV": -10.0, "upper_mark_eV": -7.0}, "As 4p": {"electrons_per_atom": 1.2, "centre_eV": -5.84, "lower_mark_eV": -6.9, "upper_mark_eV": -2.8}, "O 2p": {"electrons_per_atom": 5.1, "centre_eV": -3.63, "lower_mark_eV": -7.0, "upper_mark_eV": -1.1}}, "shares_within_0.3_eV_of_the_valence_band_top_percent": {"Co 3d": 66, "O 2p": 32, "the rest": 1}, "shares_within_0.3_eV_of_the_conduction_band_bottom_percent": {"As 4s": 21, "O 2p": 15, "Co 3d": 7, "As 4p": 1, "the rest": 56}, "shares_of_the_highest_filled_state_percent": {"Co 3d": 62, "O 2p": 37, "the rest": 1}, "shares_of_the_lowest_empty_state_percent": {"As 4s": 21, "O 2p": 12, "Co 3d": 3, "As 4p": 1, "the rest": 63}, "other_spins_edge_below_the_valence_band_top_eV": 0.0, "other_spins_edge_above_the_conduction_band_bottom_eV": 0.04, "top_and_bottom_have_opposite_spins": true}, "structure": {"cell": {"a": 6.885, "c": 18.664}, "sites": [["Co", "2a", 0, 0, 0], ["Co", "4e", 0, 0, 0.2729], ["Co", "4f", 0, 0.5, 0.0226], ["Co", "8g", 0.2463, 0.2459, 0.3734], ["As", "2b", 0, 0, 0.5], ["As", "2c", 0, 0.5, 0.25], ["As", "8g", 0.1546, 0.7535, 0.8741], ["O", "8g", 0.0043, 0.2732, 0.9467], ["O", "8g", 0.0103, 0.2045, 0.8086], ["O", "8g", 0.0421, 0.2715, 0.0995], ["O", "8g", 0.0504, 0.2192, 0.6423], ["O", "8g", 0.0461, 0.292, 0.2953], ["O", "8g", 0.0583, 0.2091, 0.4567]], "relaxed_in": "r²SCAN+U (U = 2.3 eV on Co)", "starting_structure": "a calculated one from the Materials Project"}, "ground_state": {"method": "r²SCAN+U", "program": "our DFT code", "energy_above_hull_meV_per_atom": 13, "magnetic_order": "ferrimagnetic", "kind_of_order_is_decided_in_this_method": false}, "notes_on_the_results": {"notes": ["The rest of the states lies in shells that aren't named, such as most elements' outer s, or in no orbital, as between the atoms. At the conduction-band bottom it is so large that the named shells are a poor description. Most metals' empty p shells aren't projected on, so their neighbours' counts and shares take in part of that weight.", "The remaining notes are on the crystal's structure and ground state.", "The crystal lies 13 meV per atom above another structure of this formula, one from the Materials Project in space group P2_1/c.", "The magnetic order is undecided, since the lowest states are too close to rank with confidence.", "The electrons with a U may settle in several states, and this is the lowest that a search found in this cell."]}, "run_times": {"this_property": ["Our DFT code, r²SCAN+U single point with density of states (39 atoms, 4×4×4 k-mesh, 9×9×9 k-mesh for the density of states, spin-polarised): 15 min on 16 vCPUs (Intel Xeon)."]}}